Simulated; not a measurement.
{"formula": "Sr7Hf(BO3)6", "space_group": "R-3", "property": "point defect", "of": {"defect": "O vacancy", "site": ["O", "18f", 0.0067, 0.7428, 0.7992]}, "method": {"name": "r²SCAN supercell at one k-point, searched from several starting structures in PBEsol, corrected for its size, and set against HSE06's band edges", "program": "VASP 6.6.1, with our DFT code for the band edges and the permittivity, and pydefect 0.10.1 for the correction", "known_error": "Seven anion vacancies' levels were 0.6 eV from measured ones on average; formation energies were 0.5 eV off for Schottky and Frenkel pairs, nearly all in halides, and a like calculation of neutral oxygen vacancies was 0.8 eV off."}, "notes": ["The remaining notes are on the crystal's structure and ground state.", "The gap in r²SCAN is typically 20 to 30% too narrow, by our tests."], "caution": "Some of these results are doubtful; see the notes after them.", "values": {"host_band_gap_eV": 6.12, "stable_charges": [2, 1, 0, -1], "transition_levels": [{"charges": "+2/+1", "above_valence_band_eV": 2.97, "below_conduction_band_eV": 3.16}, {"charges": "+1/0", "above_valence_band_eV": 3.54, "below_conduction_band_eV": 2.58}, {"charges": "0/-1", "above_valence_band_eV": 5.73, "below_conduction_band_eV": 0.4}], "formation_energy_with_fermi_level_at_valence_band_top_eV": {"+2": -4.42, "+1": -1.45, "0": 2.09, "-1": 7.82, "-2": 14.03}, "formation_energy_with_fermi_level_in_mid_gap_eV": 1.61, "growth_for_these_energies": {"favours_the_defect": "most", "chemical_potentials_from_elements_at_0_K_eV": {"O": -4.42}, "in_equilibrium_with": ["solid Sr₃(BO₃)₂ from the Materials Project", "solid HfB₂ from the Materials Project", "solid SrHfO₃ from the Materials Project"]}, "opposite_growth": {"chemical_potentials_from_elements_at_0_K_eV": {"O": -1.1}, "in_equilibrium_with": ["O₂ gas at 1000 K and 1 bar"], "adds_to_formation_energy_eV": 3.32}, "unpaired_electrons": {"+2": 0, "+1": 1, "0": 0, "-1": 1}, "capture_of_a_carrier": {"charge_before": 2, "captures": "electron", "zero_phonon_line_eV": 3.16, "relaxation_energy_eV": 2.23, "mean_phonon_energy_meV": null, "huang_rhys_factor": null, "classical_barrier_to_nonradiative_capture_eV": null, "emission_peak_if_radiative_eV": 0.92, "emission_width_at_300_K_eV": 0.87}}, "structure": {"cell": {"a": 12.497, "c": 9.413}, "sites": [["Sr", "3a", 0, 0, 0], ["Sr", "18f", 0.0406, 0.4628, 0.316], ["Hf", "3b", 0, 0, 0.5], ["B", "18f", 0.0553, 0.1988, 0.2429], ["O", "18f", 0.0067, 0.7428, 0.7992], ["O", "18f", 0.0399, 0.1561, 0.3844], ["O", "18f", 0.0475, 0.8669, 0.1581]], "relaxed_in": "r²SCAN", "starting_structure": "a calculated one from the Materials Cloud three-dimensional crystals database, as copied in the data set Massive Atomic Diversity"}, "ground_state": {"method": "r²SCAN", "program": "our DFT code", "energy_above_hull_meV_per_atom": 0, "magnetic_order": "none"}, "notes_on_the_results": {"notes": ["Charges from +2 to −2 were calculated, in a supercell of 64 atoms whose images lie 9.6 Å apart. There, at one mean-value k-point, away from Γ, VASP relaxed eleven defect structures with PBEsol, and then, with r²SCAN, the best at each charge that the defect held. A relaxation stops, often at its first step in the second functional, once it is predicted to gain under 4 meV more in the first or 8 meV in the second, and that gain is counted. One that runs out of steps may have up to 50 meV left. The size correction (after Kumagai and Oba) uses a static permittivity of 10.5 to 11.1 by axis. Of three sites it is on the one that is lowest at a charge of +2, by 0.05 and 0.44 eV in PBEsol. Its other charges were started only there, and on another site its levels may differ.", "Aligned by the mean electrostatic potential, HSE06's valence-band top lies 0.83 eV below r²SCAN's, and its conduction-band bottom 0.30 eV above r²SCAN's, whose gap is 4.99 eV with the supercell's settings. These values leave out spin–orbit coupling, which hardly changes the ground state's gap. Unless it is said below, a deep level stays put while those edges move, so its depth changes by that edge's shift.", "At a charge of +2, its nearest B (at first 1.36 Å away) moves about 0.4 Å outwards. At a charge of +1, with one unpaired electron and 67% of the atoms' spin on one B and one O, one O atom nearby moves 2.1 Å, into the empty site (so that the vacancy is then on that atom's site), and then has 1 B at 1.31 Å. At a charge of 0, its nearest B (at first 1.36 Å away) moves about 0.15 Å inwards. At a charge of −1, with one unpaired electron and 61% of the atoms' spin on one B, one Hf and one O, its nearest B (at first 1.36 Å away) moves about 0.1 Å inwards.", "At a charge of +2 the defect can capture an electron from the conduction-band bottom, which frees 3.16 eV. The atoms then rearrange, by 9.2 amu^½ Å in mass-weighted distance, and give 2.23 eV to phonons, so the emission peaks at 0.92 eV. Of that relaxation, 0.48 eV is the correction for the cell's size, mostly for the ions' polarisation beyond it. The motion and its forces are only those within the cell. An atom moves by 1.5 Å or more, so that distance is too long if a like site lies nearer. By the forces that set off that motion, the phonons' mean energy is 40 meV, and so the Huang–Rhys factor is 56. That makes the band 0.70 eV wide at half its height in the cold, and 0.87 eV at 300 K. The two states' parabolas cross 0.10 eV up, which is the classical barrier to capture without light. Any error in HSE06's gap passes into these energies. One pair of parabolas doesn't describe so long a move, so the phonons' energy, the Huang–Rhys factor and the barrier can't be trusted. The electron is taken from its band's edge, though by this method it first traps itself in this crystal, by 0.88 eV, which would lower the zero-phonon line by as much. In our tests in GaN, this method's emission peaks were 0.15 to 0.9 eV too low.", "O₂ is taken as no richer than at 1000 K and 1 bar, and all else is at 0 K. With the Fermi level less than 2.21 eV above the valence-band top its energy is below zero, so it would form until it had pushed the Fermi level back.", "By this method, the last electron at a charge of −1 is bound hardly more deeply, if at all, than one that traps itself in the perfect crystal, which gains 0.88 eV with its self-interaction avoided. So it may belong or pass to the host, and that charge may not be stable. At a charge of +1 the vacancy has moved from the site that is named to a neighbouring one, which may be of another kind. Only the nearest neighbours are listed, so longer bonds may be left out. HSE06 often makes so wide a gap too narrow, by a few tenths of an eV or, in the widest, by over 2 eV, so levels may lie further from one edge or both than is given, and one just inside the true gap may be missed. The edges' error also passes into the formation energies of charged states, and of those with a shallow or localised carrier."]}, "run_times": {"this_property": ["Our DFT code, HSE06 single point with band energies (32 atoms, 3×3×3 k-mesh, bands at 1 k-point): 1.9 min on 16 vCPUs (AMD EPYC).", "Our DFT code, r²SCAN single point with band energies (32 atoms, 54 k-points, bands at 4 k-points): 10 s on 16 vCPUs (AMD EPYC).", "Our DFT code, r²SCAN DFPT Γ-point phonons, permittivity and Born charges with their ground state (32 atoms, 3×3×3 k-mesh, further k-points of its own for the field's response): 76 s on 16 vCPUs (AMD EPYC).", "pydefect, finite-size charge corrections, 16 runs: 2 s each on 4 vCPUs, summing to 32 s.", "Its runs, timed or not, include those on the perfect crystal, and any on an element, but not those behind its hull of competing phases."]}}